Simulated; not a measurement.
{"formula": "BiCmS3", "space_group": "Pnma", "property": "relaxed structure and formation energy", "method": {"name": "r²SCAN", "program": "dft", "known_error": "On compounds of Pa to Cm in our tests, with or without rVV10, it missed over 50 measured formation enthalpies by 0.07 to 0.08 eV per atom and 147 volumes by 2.2% on average."}, "notes": ["DFT took every step of the relaxation. No distortion of lower symmetry was looked for, except any that an order of spins or orbitals brings, so the crystal may be unstable against one.", "The values with spin–orbit coupling rest on a further run, with no atom moved and the spins started along c. All the others leave it out. With Pa to Cm we haven't tested the coupling's effect on the formation energy against measurement, and it can differ much between functionals and between programs.", "The hull is built from a list of measured and predicted phases of these elements, in the same method. Most of those were relaxed by a learned potential and then loosely by DFT, which in a few left the potential's cell as it was.", "In our tests the cohesive energies of Th to Cm missed by up to 1 eV per atom.", "Without spin–orbit coupling, which lowers free atoms of Tl, Pb, Bi and Po, the cohesive energy is too high.", "The density takes Cm's mass number as 247.", "A label such as S1 counts that element's sites, in the structure's order.", "Our list of phases has no other structure of this formula, so none was compared.", "Nearly all the compounds of Cm from which the hull is built are copies of like elements' compounds, so a missing competing phase is likelier than usual.", "Curium has no stable isotope, so this crystal is radioactive.", "Its gap is called direct or indirect in the zone of the magnetic cell, which is twice as large as the crystal's primitive cell and folds its bands.", "Without spin–orbit coupling, the gap in r²SCAN of a compound of Pb, Bi or Po can be far wider than the real one, as it is in PbTe and Bi₂Te₃.", "With spin–orbit coupling a gap in r²SCAN is usually too narrow, so it needn't be nearer the real one than the gap without.", "r²SCAN can choose the wrong magnetic order, or give one to a crystal that really has none."], "caution": "Some of these results are doubtful; see the notes after them.", "values": {"formation_energy_eV_per_atom": -1.338, "energy_above_hull_meV_per_atom": 8, "cohesive_energy_eV_per_atom": 4.32, "band_gap_eV": 1.82, "gap_is_direct": false, "least_direct_gap_eV": 1.84, "density_g_per_cm3": 7.54, "volume_Å3_per_atom": 24.33, "magnetic_order": "antiferromagnetic", "kind_of_order_is_decided_in_this_method": true, "net_moment_μB_per_formula_unit": 0.0, "formation_energy_with_spin_orbit_eV_per_atom": -1.263, "band_gap_with_spin_orbit_eV": 1.25, "dimensions_of_bonding": 3, "is_polar": false, "nearest_neighbours_Å": {"Bi–S": 2.64, "Cm–S": 2.72}, "neighbours": {"Bi": "7 S at 2.64 to 3.28 Å [1 more S at 3.89 Å]", "Cm": "7 S (2 at 2.72, 1 at 2.80 and 4 at 2.95 Å)", "S1": "3 Cm (2 at 2.72 and 1 at 2.80 Å) and 2 Bi at 3.28 Å", "S2": "2 Bi at 2.74 Å and 2 Cm at 2.95 Å", "S3": "3 Bi (1 at 2.64 and 2 at 3.06 Å) and 2 Cm at 2.95 Å"}, "lowest_mixture_of_other_formulas": [{"formula": "Bi2S3", "space_group": "Pnma", "share_of_atoms": 0.5, "formation_energy_eV_per_atom": -0.427, "structure_is_from": "the Materials Project"}, {"formula": "Cm2S3", "space_group": "Pnma", "share_of_atoms": 0.5, "formation_energy_eV_per_atom": -2.266, "structure_is_by_analogy": true}], "energy_above_that_mixture_meV_per_atom": 8}, "structure": {"cell": {"a": 11.009, "b": 4.05, "c": 10.912}, "sites": [["Bi", "4c", 0.1711, 0.25, 0.0338], ["Cm", "4c", 0.0099, 0.25, 0.6719], ["S", "4c", 0.1141, 0.25, 0.4381], ["S", "4c", 0.2773, 0.25, 0.6941], ["S", "4c", 0.4529, 0.25, 0.365]], "relaxed_in": "r²SCAN", "before_relaxation": {"source": "a guess, made by putting other elements into another crystal's structure, with its cell estimated from like compounds, by learned potentials and a fit to DFT's volumes", "space_group": "Pnma", "cell": {"a": 10.955, "b": 4.034, "c": 10.868}, "sites": [["Bi", "4c", 0.1719, 0.25, 0.0332], ["Cm", "4c", 0.0099, 0.25, 0.6716], ["S", "4c", 0.1152, 0.25, 0.4382], ["S", "4c", 0.2766, 0.25, 0.6939], ["S", "4c", 0.4531, 0.25, 0.3653]]}}, "notes_on_the_results": {"notes": ["Through its 7 S, Bi shares faces with 2 Bi, edges with 2 Bi and 6 Cm, and corners with 4 Cm. Through its 7 S, Cm shares edges with 6 Bi and 4 Cm, and corners with 4 Bi and 2 Cm.", "The formation energy is relative to rhombohedral Bi, antiferromagnetic distorted double hcp Cm and orthorhombic S₈.", "The relaxed crystal is itself among the listed phases, one built by analogy with a form of SmBiS₃.", "Its band edges weren't searched for again with spin–orbit coupling, so its gap with that may be too wide."]}, "run_times": {"relaxation_and_ground_state": ["r²SCAN single point, 9 runs (20 atoms, spin-polarised): from 90 s (24 k-points, light settings) to 2.5 min (30 k-points, light settings) on 4 vCPUs (Intel Xeon), summing to 18 min.", "r²SCAN single point, 11 runs (spin-polarised): from 24 s (40 atoms, 12 k-points, light settings) to 3.6 min (40 atoms, 48 k-points) on 16 vCPUs, summing to 14 min.", "r²SCAN relaxation (20 atoms, 24 k-points, spin-polarised, 5 steps): 1.9 min on 16 vCPUs (Intel Xeon).", "r²SCAN single point with band energies, 3 runs (40 atoms, spin-polarised): from 70 s (8 k-points, bands at 15 k-points) to 6.4 min (48 k-points, bands at 57 k-points) on 16 vCPUs (Intel Xeon), summing to 12 min.", "r²SCAN+SOC single point with band energies (40 atoms, 8 k-points, bands at 15 k-points): 42 min on 16 vCPUs (Intel Xeon).", "Together these used 20 vCPU-hours."]}}